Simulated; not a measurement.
{"material": "amorphous Sn₆₂Zn₃₀In₈ oxide", "family": "amorphous oxide semiconductors", "design": {"base": "Sn", "second": "In", "second_percent": 8, "third": "Zn", "third_percent": 30, "fourth": null, "fourth_percent": 0}, "nominal_atomic_percent": {"In": 3.01, "O": 62.41, "Sn": 23.31, "Zn": 11.28}, "method": "One cell of this glass, which learned potentials quenched from the melt and DFT then relaxed. One cell's values scatter about the glass's. Springs kept the hot anions from pairing. So fast a quench leaves more disorder than a real glass has, and the composition may really crystallise or unmix. VASP then calculated the cells in r²SCAN+rVV10 at one k-point, without spin. A cell counts as relaxed if no force is over 0.15 eV/Å. A learned potential proposes how the ions follow a strain or a field, and directions in which it slides are pinned. That can leave one cell's modulus a fifth too high. The moduli are Voigt's averages, an upper bound. Neighbours are counted within 1.32 times the cation's usual distance to its three nearest anions, and their means are over the cations. The mean bond length averages each kind of bond's median. The formation energy is from the elements' crystals and molecules, whose runs had their own cutoff and k-meshes, with no correction. The electrons' responses are plain r²SCAN's. The spectrum is of independent electrons on a finer mesh, with the empty bands raised by HSE06's shift. Tauc's line is fitted where α is 30,000 to 200,000 per cm, and no gap is given where it ends well below the cells' lowest transitions. The index is at 633 nm, from ε∞ in a finite field, with that spectrum's dispersion.", "check_against_measurements": {"summary": "Against measurements on dense films and bulk glasses of oxides and oxynitrides, this method's mean error, and its root-mean-square error in a change, were: density 1% low and 5% (45 cases); Young's modulus 18% low and 21% (29 cases); index 1% high and 3% (34 cases); dielectric constant κ 3% low and 37% (76 cases); Tauc gap 13% low and 23% (31 cases, and 1 with no value). Over amorphous materials of all sorts, they were 1% high and 2% for 50 bond lengths, and 1% high and 13% for 53 coordination numbers. No formation energy or thermal conductivity was compared.", "properties": {"density": {"bar": "met", "least_change_taken_as_resolved": "12%"}, "Young's modulus": {"bar": "missed, with an error in a change of 21% (23% among films), against a bar of 11% and 64% for predicting no change", "least_change_taken_as_resolved": "26%"}, "refractive index": {"bar": "missed, with an error in a change of 4.1% among films, against a bar of 3.5% and 19% for predicting no change", "least_change_taken_as_resolved": "7%"}, "dielectric constant κ": {"bar": "missed, with an error in a change of 37% (45% among films), against a bar of 15% and 90% for predicting no change", "least_change_taken_as_resolved": "57%"}, "mean bond length": {"bar": "missed, with an error in a change of 2.7% among films, against a bar of 2% and 22% for predicting no change", "least_change_taken_as_resolved": "4%"}, "mean coordination number": {"bar": "missed, with an error in a change of 13% (15% among films), against a bar of 10% and 69% for predicting no change", "least_change_taken_as_resolved": "17%"}}}, "atoms_in_the_cell": {"In": 2, "O": 62, "Sn": 24, "Zn": 11}, "density_g_per_cm3": 6.495, "youngs_modulus_gpa": 138.78, "mean_coordination": 5.622, "mean_bond_length_angstrom": 2.072, "formation_energy_ev_per_atom": -1.748, "bulk_modulus_gpa": 126.16, "shear_modulus_gpa": 52.702, "failures": [], "structure_from_the_learned_potential": {"cubic_cell_side_angstrom": 10.723, "positions_angstrom": {"In": [[6.643, 1.596, 9.209], [6.988, 3.82, 6.506]], "O": [[6.221, 5.857, 6.22], [10.427, 3.741, 2.913], [3.882, 5.275, 4.34], [6.248, 8.104, 8.774], [5.038, 0.204, 9.037], [4.971, 1.415, 3.056], [5.402, 2.866, 5.157], [6.512, 5.207, 8.509], [1.501, 0.164, 9.884], [9.199, 8.098, 8.107], [9.321, 1.011, 2.955], [5.615, 0.44, 6.163], [8.758, 5.441, 7.464], [9.535, 7.207, 5.169], [4.655, 7.103, 1.537], [1.527, 7.791, 1.716], [4.35, 8.443, 4.198], [8.26, 4.475, 4.871], [2.478, 2.548, 2.975], [10.353, 3.274, 5.679], [3.751, 1.542, 0.781], [6.889, 8.433, 6.239], [0.873, 5.708, 4.464], [7.989, 1.812, 5.47], [0.767, 2.796, 0.381], [4.354, 6.338, 9.79], [2.585, 3.17, 5.796], [4.094, 9.892, 1.811], [9.407, 0.634, 10.368], [8.037, 2.911, 8.279], [1.828, 5.151, 1.195], [1.133, 8.771, 4.296], [7.251, 2.516, 2.911], [6.679, 7.291, 3.624], [9.519, 8.73, 2.945], [3.277, 7.075, 6.071], [3.287, 5.091, 7.683], [6.769, 1.029, 0.529], [6.942, 8.542, 1.011], [7.62, 10.646, 8.167], [5.247, 2.859, 7.801], [7.98, 6.391, 10.278], [2.996, 3.8, 9.86], [1.419, 9.011, 7.006], [6.82, 9.986, 3.652], [9.301, 9.889, 5.401], [4.507, 3.986, 1.811], [0.823, 5.543, 7.013], [0.778, 3.036, 8.269], [1.239, 10.63, 2.134], [6.064, 3.467, 10.327], [0.684, 1.0, 4.802], [10.473, 0.804, 7.664], [3.255, 0.181, 4.783], [10.36, 5.126, 9.824], [2.905, 8.815, 10.349], [1.721, 6.727, 9.435], [3.935, 9.093, 7.354], [8.769, 3.465, 0.483], [2.589, 1.066, 7.355], [10.132, 8.637, 10.627], [9.828, 6.285, 1.906]], "Sn": [[2.944, 6.838, 0.539], [10.434, 4.485, 1.129], [5.554, 8.696, 2.46], [4.734, 4.432, 9.05], [2.671, 3.269, 1.083], [4.13, 1.847, 6.417], [2.433, 5.233, 5.749], [1.492, 4.802, 8.829], [5.849, 9.714, 7.614], [8.032, 8.544, 4.51], [8.145, 4.49, 9.581], [3.099, 0.64, 2.805], [0.161, 1.611, 9.541], [5.729, 2.466, 1.409], [10.572, 10.38, 3.722], [6.452, 1.148, 4.341], [5.121, 6.739, 4.886], [2.813, 9.052, 5.508], [9.125, 2.806, 3.989], [1.165, 9.423, 0.518], [7.411, 6.939, 7.645], [0.268, 7.21, 3.27], [9.914, 5.26, 5.783], [0.968, 1.98, 6.452]], "Zn": [[8.797, 0.62, 6.755], [6.071, 7.171, 10.572], [10.362, 8.606, 6.569], [10.299, 7.065, 9.405], [8.656, 7.645, 1.097], [4.177, 10.482, 10.662], [3.354, 7.267, 8.165], [8.925, 9.721, 9.36], [4.125, 3.489, 3.705], [8.576, 1.443, 1.213], [2.389, 10.093, 8.325]]}}, "structure_relaxed_by_dft": {"cubic_cell_side_angstrom": 10.699, "positions_angstrom": {"In": [[6.642, 1.584, 9.197], [6.969, 3.8, 6.487]], "O": [[6.2, 5.837, 6.2], [10.415, 3.731, 2.909], [3.874, 5.274, 4.311], [6.231, 8.075, 8.752], [5.028, 0.213, 9.011], [4.962, 1.39, 3.032], [5.386, 2.856, 5.135], [6.502, 5.187, 8.479], [1.484, 0.18, 9.877], [9.174, 8.069, 8.087], [9.296, 1.014, 2.962], [5.621, 0.433, 6.152], [8.745, 5.418, 7.448], [9.511, 7.187, 5.154], [4.647, 7.088, 1.544], [1.532, 7.773, 1.714], [4.347, 8.439, 4.189], [8.235, 4.485, 4.848], [2.454, 2.542, 2.967], [10.318, 3.254, 5.661], [3.739, 1.545, 0.767], [6.869, 8.407, 6.215], [0.881, 5.695, 4.445], [7.966, 1.817, 5.46], [0.758, 2.79, 0.376], [4.341, 6.313, 9.769], [2.585, 3.164, 5.775], [4.053, 9.857, 1.807], [9.35, 0.643, 10.334], [8.042, 2.888, 8.258], [1.819, 5.143, 1.195], [1.144, 8.753, 4.287], [7.23, 2.523, 2.9], [6.673, 7.269, 3.599], [9.501, 8.71, 2.933], [3.273, 7.061, 6.052], [3.284, 5.068, 7.656], [6.735, 1.012, 0.538], [6.928, 8.551, 0.998], [7.605, 10.612, 8.151], [5.237, 2.841, 7.776], [7.952, 6.372, 10.263], [2.989, 3.791, 9.837], [1.417, 8.983, 7.003], [6.815, 9.966, 3.636], [9.274, 9.874, 5.391], [4.486, 3.986, 1.808], [0.822, 5.534, 6.994], [0.761, 3.033, 8.242], [1.229, 10.607, 2.138], [6.055, 3.466, 10.304], [0.75, 0.978, 4.784], [10.455, 0.783, 7.643], [3.29, 0.192, 4.794], [10.331, 5.111, 9.798], [2.899, 8.794, 10.306], [1.711, 6.714, 9.413], [3.928, 9.08, 7.339], [8.743, 3.453, 0.484], [2.583, 1.067, 7.358], [10.109, 8.621, 10.608], [9.802, 6.269, 1.907]], "Sn": [[2.941, 6.818, 0.538], [10.409, 4.476, 1.125], [5.542, 8.69, 2.449], [4.725, 4.415, 9.019], [2.658, 3.259, 1.077], [4.121, 1.823, 6.396], [2.434, 5.223, 5.731], [1.488, 4.788, 8.804], [5.839, 9.686, 7.601], [8.018, 8.52, 4.496], [8.139, 4.479, 9.55], [3.08, 0.637, 2.814], [0.136, 1.612, 9.515], [5.712, 2.471, 1.406], [10.546, 10.36, 3.723], [6.435, 1.141, 4.331], [5.114, 6.727, 4.862], [2.81, 9.037, 5.507], [9.088, 2.814, 3.972], [1.168, 9.406, 0.52], [7.396, 6.92, 7.621], [0.275, 7.196, 3.259], [9.897, 5.246, 5.768], [0.969, 1.974, 6.436]], "Zn": [[8.769, 0.63, 6.754], [6.054, 7.148, 10.558], [10.336, 8.596, 6.565], [10.295, 7.057, 9.382], [8.625, 7.627, 1.098], [4.173, 10.469, 10.636], [3.339, 7.268, 8.153], [8.886, 9.682, 9.356], [4.093, 3.476, 3.705], [8.544, 1.437, 1.222], [2.379, 10.066, 8.33]]}}, "run_times": ["melt and quench on the learned potential PET-MAD-S 1.6 (with VASP's single points, to correct its pressure), 6 runs (99 to 101 atoms): 3,206 to 5,597 s each on 16 vCPUs (AMD EPYC, Intel Xeon).", "r²SCAN+rVV10 relaxation in VASP, 6 runs (99 to 101 atoms): 605 to 2,005 s each on 16 vCPUs (AMD EPYC, Intel Xeon).", "r²SCAN response to a field in VASP, 4 runs (101 atoms): 1,689 to 3,476 s each on 16 vCPUs (AMD EPYC, Intel Xeon).", "r²SCAN+rVV10 force constants in VASP, 4 runs (101 atoms): 1,801 to 5,408 s each on 16 vCPUs (AMD EPYC, Intel Xeon).", "r²SCAN+rVV10 elastic constants in VASP, 6 runs (99 to 101 atoms): 3,162 to 7,965 s each on 16 vCPUs (AMD EPYC, Intel Xeon).", "HSE06 levels in VASP, 4 runs (101 atoms): 329 to 735 s each on 16 vCPUs (AMD EPYC, Intel Xeon).", "r²SCAN optical spectrum in VASP, 4 runs (101 atoms): 1,134 to 2,714 s each on 16 vCPUs (AMD EPYC, Intel Xeon)."]}